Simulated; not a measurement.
{"formula": "Ca3SnO", "space_group": "Pm-3m", "property": "lattice thermal conductivity", "of": {"temperature_K": 300}, "method": {"name": "the phonons' Boltzmann equation with three-phonon, four-phonon and isotope scattering, and wave-like tunnelling between branches, on forces from r²SCAN", "program": "The DFT code, phono3py 4.13 and FourPhonon 1.3, with our own scripts for the force constants", "known_error": "In our test of r²SCAN near 300 K on 44 crystals that are bonded in three dimensions, it lay typically 13% above single crystals' measured values and 50% above polycrystals', and one in ten was off by a factor of 2."}, "notes": ["The conductivity is a mean over directions, for the perfect lattice as it is at 0 K, whether or not that survives to this temperature.", "The force constants were fitted to the forces in 74 randomly displaced supercells, without the long-range forces of Born charges, for which the crystal's gap in r²SCAN is too narrow.", "The strongest bonds set the cubic forces' share, which says little of a loosely held atom.", "The carriers' medians are weighted by the heat that each mode carries, and that of the free path needn't be the product of the other two. These medians follow whichever modes still carry the heat, so more scattering can raise them.", "Branches are counted from the lowest at each wavevector.", "The phonons' mesh has 2,197 wavevectors, and a listed mode's share of the heat is that of all its equivalent wavevectors together. The modes nearest Γ also stand for the longer waves that the mesh misses, so their shares, and those of the lowest frequencies, depend on the mesh.", "Tunnelling between branches is in the conductivity, and is left out of the shares of the heat and of the medians. Tunnelling isn't calculated again for any figure in grains, with one isotope or without four-phonon scattering.", "The grains' walls are taken to scatter every phonon.", "Wavevectors q are in the reciprocal axes of the conventional cell.", "The values leave out spin–orbit coupling.", "The remaining notes are on the crystal's structure and ground state.", "With spin–orbit coupling a gap in r²SCAN is usually too narrow, so it needn't be nearer the real one than the gap without."], "caution": "The crystal's structure or ground state is in some doubt; see the notes after the results.", "structure": {"cell": {"a": 4.817}, "sites": [["Ca", "3c", 0, 0.5, 0.5], ["Sn", "1a", 0, 0, 0], ["O", "1b", 0.5, 0.5, 0.5]], "relaxed_in": "r²SCAN", "starting_structure": "a measured one from the Crystallography Open Database"}, "values": {"conductivity_W_per_m_K": 7.0, "isotopically_pure_conductivity_W_per_m_K": 7.1, "conductivity_in_100_nm_grains_W_per_m_K": 5.2, "lattice_thermal_diffusivity_mm2_per_s": 4.1, "isochoric_heat_capacity_MJ_per_m3_K": 1.71, "heat_carriers": {"median_free_path_nm": 13, "median_speed_km_per_s": 2.7, "median_lifetime_ps": 6.4, "percent_of_heat_capacity_that_carries_half_the_heat": 4.3}, "frequency_below_which_heat_is_carried_cm-1": {"50%": 84, "90%": 211}, "percent_of_heat_by_frequency_cm-1": {"0 to 50": 26, "50 to 100": 31, "100 to 150": 21, "150 to 200": 11, "200 to 250": 5, "250 to 300": 2, "over 300": 5}, "percent_of_heat_by_branch": {"1": 17, "2": 21, "3": 20, "4": 3, "5": 6, "6": 9, "7 to 15": 23}, "modes_that_carry_the_most_heat": [{"branch": 3, "at": "q = (1/13, 1/13, 0)", "equivalent_wavevectors": 12, "frequency_cm-1": 43, "speed_km_per_s": 5.4, "lifetime_ps": 29, "percent_of_heat": 4.0}, {"branch": 3, "at": "q = (1/13, 0, 0)", "equivalent_wavevectors": 6, "frequency_cm-1": 30, "speed_km_per_s": 5.4, "lifetime_ps": 47, "percent_of_heat": 3.9}, {"branch": 2, "at": "q = (1/13, 1/13, 0)", "equivalent_wavevectors": 12, "frequency_cm-1": 28, "speed_km_per_s": 3.6, "lifetime_ps": 44, "percent_of_heat": 2.7}, {"branch": 3, "at": "q = (2/13, 1/13, 0)", "equivalent_wavevectors": 24, "frequency_cm-1": 64, "speed_km_per_s": 4.6, "lifetime_ps": 15, "percent_of_heat": 2.3}, {"branch": 2, "at": "q = (1/13, 0, 0)", "equivalent_wavevectors": 6, "frequency_cm-1": 20, "speed_km_per_s": 3.7, "lifetime_ps": 57, "percent_of_heat": 2.2}, {"branch": 1, "at": "q = (1/13, 0, 0)", "equivalent_wavevectors": 6, "frequency_cm-1": 20, "speed_km_per_s": 3.7, "lifetime_ps": 57, "percent_of_heat": 2.2}, {"branch": 2, "at": "q = (2/13, 1/13, 0)", "equivalent_wavevectors": 24, "frequency_cm-1": 44, "speed_km_per_s": 3.3, "lifetime_ps": 25, "percent_of_heat": 2.0}, {"branch": 3, "at": "q = (1/13, 1/13, 1/13)", "equivalent_wavevectors": 8, "frequency_cm-1": 53, "speed_km_per_s": 5.2, "lifetime_ps": 26, "percent_of_heat": 1.9}], "heat_capacity_weighted_anharmonic_linewidth_percent_of_frequency": 1.5, "cubic_forces_at_classical_thermal_displacements_percent_of_harmonic": 13, "four_phonon_percent_of_heat_carrying_phonons_scattering": 10, "tunnelling_percent_of_conductivity": 4}, "measured": ["Measured on Ca3SnO (Pm-3m): thermal conductivity 1.7 W/(m K) (polycrystal, doped, 290 K, four-contact measurement)."], "ground_state": {"method": "r²SCAN", "program": "dft", "energy_above_hull_meV_per_atom": 0, "magnetic_order": "none"}, "notes_on_the_results": {"notes": ["The conductivity would be 13% higher without four-phonon scattering, and 1% lower in the relaxation-time approximation.", "Our own correction for the longest sound waves, which phono3py's mesh samples poorly, gives 8% of the conductivity.", "A separate calculation of its harmonic spectrum, by frozen waves, found no imaginary mode at its own wavevectors.", "The remaining notes are on the crystal's structure and ground state.", "In r²SCAN, a gap as narrow as this crystal's is often half the real one, or less."]}, "run_times": {"this_property": ["Drawing of randomly displaced supercells: 1 s on 4 vCPUs (AMD EPYC).", "r²SCAN single point, 8 runs: from 45 s (20 atoms, 3×3×3 k-mesh) to 68 s (20 atoms, 32 k-points) on 4 vCPUs (Intel Xeon), summing to 7.0 min.", "r²SCAN single point, 70 runs: from 13 s (20 atoms, 45 k-points) to 2.1 min (30 atoms, 3×3×3 k-mesh) on 16 vCPUs, summing to 30 min.", "phono3py and FourPhonon, phonon Boltzmann transport with three-phonon scattering and randomly sampled four-phonon processes, after a fit of force constants to given forces (5 atoms, 2,197 three-phonon q-points): 74 s on 16 vCPUs (AMD EPYC).", "Together these used 8.9 vCPU-hours."]}}